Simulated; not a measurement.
{"formula": "CuAu4Zn5", "space_group": "P4/mmm", "property": "plasma frequency and Fermi velocity", "method": {"name": "r²SCAN", "program": "The DFT code and BoltzTraP2 26.3.1", "known_error": "In our tests on 28 metals, its plasma frequencies missed the measured ones by 13% in the median and were mostly too high, most of all in the magnets Fe and FeSn, at 1.7 and 2.6 times the measured."}, "notes": ["BoltzTraP2 interpolated the bands from 840 irreducible k-points. The sums over the Fermi surface are at 300 K, without spin–orbit coupling. The plasma frequency is Drude's, unscreened. All electrons are taken to have one mean free path λ, which isn't calculated. Correlations that make electrons heavier are left out."], "values": {"plasma_frequency_eV": 8.33, "rms_fermi_velocity_1e5_m_per_s": 13.3, "resistivity_times_mean_free_path_1e-16_ohm_m2": 9.64, "lowest_plasma_frequency_eV": 7.84, "highest_plasma_frequency_eV": 8.56, "resistivity_times_mean_free_path_along_best_axis_1e-16_ohm_m2": 9.04, "resistivity_times_mean_free_path_along_worst_axis_1e-16_ohm_m2": 11.1}, "structure": {"cell": {"a": 3.138, "c": 15.232}, "sites": [["Cu", "1a", 0, 0, 0], ["Au", "2g", 0, 0, 0.1881], ["Au", "2g", 0, 0, 0.3961], ["Zn", "1d", 0.5, 0.5, 0.5], ["Zn", "2h", 0.5, 0.5, 0.0861], ["Zn", "2h", 0.5, 0.5, 0.2927]], "relaxed_in": "r²SCAN", "starting_structure": "a calculated one from the Alexandria database"}, "ground_state": {"method": "r²SCAN", "program": "dft", "energy_above_hull_meV_per_atom": 15, "magnetic_order": "none"}, "notes_on_the_results": {"notes": ["The plasma frequency is 8.56 eV in the ab plane and 7.84 along c, with a root mean square of 8.33. On their own k-mesh, these sums have 0.23 states per eV and atom at the Fermi level.", "The resistivity times λ is 9.04 × 10⁻¹⁶ Ω m² in the ab plane and 11.1 along c, with a harmonic mean of 9.64."]}, "run_times": {"this_property": ["r²SCAN single point with band energies (10 atoms, 324 k-points, bands at 63 k-points): 19 s on 4 vCPUs (AMD EPYC).", "r²SCAN single point with band energies, 6 runs (10 atoms, 324 k-points): from 10 s (bands at 144 k-points) to 21 s (bands at 840 k-points) on 16 vCPUs (AMD EPYC), summing to 98 s.", "BoltzTraP2, band interpolation and Boltzmann transport, 4 runs (10 atoms): from 9 s (6 bands, 63 irreducible k-points) to 16 s (8 bands, 840 irreducible k-points) on 4 vCPUs (AMD EPYC), summing to 48 s.", "Together these used 31 vCPU-minutes."]}}